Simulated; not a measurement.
{"title": "SiHCl(g) → SiHCl*, at two neighbouring top atoms (bare C and bare C) on otherwise H-covered 4H-SiC(000-1)", "sort": "addition to dangling bonds", "process": "epitaxy on 4H-SiC from the vapour, or its doping, pretreatment or contamination", "equation": "SiHCl(g) → SiHCl*", "surface": "H-covered 4H-SiC(000-1): the face that ends in C. Each dangling bond bears H, except at the reacting site. The site is two neighbouring top atoms (C and C), which are bare. What it costs to uncover a site isn't counted. In the equation, * marks a group on the surface.", "molecules": ["chlorosilylene"], "series": [{"series": "addition to dangling bonds, as the reaction changes (crystal: 4H-SiC; face: (000-1); cover of the other sites: H; at two neighbouring top atoms (bare C and bare C))", "what_changes": "the reaction", "here": "SiHCl(g) → SiHCl*"}, {"series": "addition to dangling bonds, as the face changes (reaction: SiHCl(g) → SiHCl*; crystal: 4H-SiC; cover of the other sites: H)", "what_changes": "the face", "here": "(000-1), at two neighbouring top atoms (bare C and bare C)"}], "method": {"slab": "The slab has 8 atomic layers, and was built at the bulk's r²SCAN+rVV10 lattice constants. Its lowest two layers are held, as is the underside's ending of H. The top's reconstruction and cover were chosen, and weren't tested against others. For this record DFT relaxed all but the 36 held atoms of the slab's 118 (Si₄₈C₄₈H₂₂), in a periodic cell of 10.65 by 10.65 Å at 120° (0.98 nm²) that is 27.5 Å high.", "dft": "Plane-wave PAW DFT in our DFT code, with a cutoff of 510 eV (around which the plane waves fade out), a 2×2 mesh of k-points shifted from Γ by 0.5 and 0.5 of a step, Gaussian smearing of 0.02 eV and a dipole correction. Each gas is one molecule in a box, at the same cutoff. Structures were converged on r²SCAN+rVV10's own forces, to 0.03 eV/Å unless a doubt says otherwise, by our optimiser, in which a learned potential only chooses the next point. Each energy is then a single point with a search for lower electronic states, magnetic ones included. The values in HSE06-D3(BJ), rev-vdW-DF2, RPBE and ωB97M-V are such single points on r²SCAN+rVV10's structures, and not those methods' own minima or saddles. RPBE has no dispersion term, so can put a state that dispersion binds, as it does a large adsorbed molecule, far too high.", "search": "Paths were searched with the potential PET-MAD (PET-MAD-S 1.6, learned from r²SCAN without spin), with D3(BJ) added. From 1 choice of reacting atoms it relaxed 80 poses with the bonds half made, tried to climb from 2 of them to saddles, and drove the bonds from 10 other starts, and found 10 paths, repeats included. One of the lowest paths was then tried in DFT. Each saddle has a negative curvature in DFT, and was followed down on both sides. A lower path, or another reaction altogether, may exist. Any barrier between the gas and the path's start wasn't searched for in DFT.", "zero_point_terms": "They are harmonic, from the vibrations of 10 atoms at and around the reacting bonds, with all the others held. Each is for r²SCAN+rVV10's own states, and needn't suit a method whose value is between others.", "warnings": "The optimiser's points go through the program's interface for dynamics, which can warn of a trajectory's energy whenever the search jumps to an unrelated structure. A real change of electronic state at a given structure shows against its single point, and is then listed as a doubt."}, "known_errors": ["This sort of step missed our check against measurements. Against the measured activation energy of acetylene's sticking on Si(001), with zero-point terms added and the lowest of our mechanisms, r²SCAN+rVV10 was 0.50 eV too low (311% of its size). On the same structures the error was 0.48 eV (302%) in HSE06-D3(BJ), 0.41 eV (255%) in rev-vdW-DF2, 0.01 eV (6%) in RPBE. An apparent activation energy of sticking is only a rough measure of the saddle's energy from the gas.", "In 94 random steps of this kind, a second search with two to four times the tries found a path more than 0.1 eV lower, or one with no barrier, in 6, where barriers averaged 1.0 eV. Six slower ones hadn't ended, and neither search can find a mechanism that wasn't among its routes.", "On our structures, mostly of non-metals, VASP's single points repeated 133 of r²SCAN+rVV10's barriers to 0.008 eV on average (1% of their mean size), and 159 reaction energies to 0.012 eV (1%). A finer k-mesh moved such values by under 0.01 eV on average (under 1%), and by 0.17 eV at most.", "Energies are electronic ones, extrapolated to no smearing, with no zero-point, thermal or entropy terms and no spin–orbit coupling. They hold for this slab and coverage, and the slab's size wasn't varied for this case."], "doubts": ["Some of these results are doubtful; see the notes after them."], "reacting_bonds": {"site_and_mechanism": "the Si atom bridges the two sites", "bonds_to_form": ["Si119–C6", "Si119–C1"]}, "outcome": "One saddle was found on the path.", "values": [{"quantity": "barrier", "definition": "The energy of the saddle less that of the path's start.", "eV": {"r²SCAN+rVV10": 0.04, "HSE06-D3(BJ)": 0.04, "rev-vdW-DF2": 0.07, "RPBE": 0.05, "ωB97M-V": 0.04}, "agreement": "The slab's 4 methods with dispersion span 0.03 eV.", "zero_point_term_to_add_eV": {"r²SCAN+rVV10": 0.0}}, {"quantity": "saddle's energy from the gas", "definition": "The energy of the saddle less that of the reactants apart. It's negative where the saddle lies below the gas's level.", "eV": {"r²SCAN+rVV10": -3.16, "HSE06-D3(BJ)": -3.32, "rev-vdW-DF2": -2.89, "RPBE": -2.24, "ωB97M-V": -3.0}, "agreement": "The slab's 4 methods with dispersion agree on the sign, and span 0.43 eV, or 14% of r²SCAN+rVV10's value. RPBE, without dispersion, has the same sign as r²SCAN+rVV10.", "zero_point_term_to_add_eV": {"r²SCAN+rVV10": 0.1}}, {"quantity": "reverse barrier", "definition": "The energy of the saddle less that of the path's end.", "eV": {"r²SCAN+rVV10": 1.65, "HSE06-D3(BJ)": 1.84, "rev-vdW-DF2": 1.78, "RPBE": 1.77, "ωB97M-V": 2.05}, "agreement": "The slab's 4 methods with dispersion span 0.40 eV, or 24% of r²SCAN+rVV10's value.", "zero_point_term_to_add_eV": {"r²SCAN+rVV10": -0.04}}, {"quantity": "adsorption energy, with a bond of the step's already formed", "definition": "The energy of the path's start less that of the reactants apart. In that state C6–Si119 formed already, so the step has begun. Only places near the reacting sites were searched.", "eV": {"r²SCAN+rVV10": -3.2, "HSE06-D3(BJ)": -3.36, "rev-vdW-DF2": -2.96, "RPBE": -2.29, "ωB97M-V": -3.05}, "agreement": "The slab's 4 methods with dispersion agree on the sign, and span 0.40 eV, or 12% of r²SCAN+rVV10's value. RPBE, without dispersion, has the same sign as r²SCAN+rVV10.", "zero_point_term_to_add_eV": {"r²SCAN+rVV10": 0.09}}, {"quantity": "reaction energy", "definition": "The energy of the path's end less that of the reactants apart. It's negative where the step releases energy. The product is the minimum in which this path ends, and may not be the lowest.", "eV": {"r²SCAN+rVV10": -4.81, "HSE06-D3(BJ)": -5.16, "rev-vdW-DF2": -4.67, "RPBE": -4.01, "ωB97M-V": -5.06}, "agreement": "The slab's 4 methods with dispersion agree on the sign, and span 0.49 eV, or 10% of r²SCAN+rVV10's value. RPBE, without dispersion, has the same sign as r²SCAN+rVV10.", "zero_point_term_to_add_eV": {"r²SCAN+rVV10": 0.13}}], "rate_constants": {"about": "log₁₀ of rates in s⁻¹ over one saddle at one site, by harmonic transition-state theory. Each takes its method's energies, and r²SCAN+rVV10's quantum vibrations of the atoms that the zero-point terms cover, with those under 50 cm⁻¹ raised to that. The spread is that of the methods with dispersion. It isn't the whole error, since tunnelling, other paths, anharmonic motion and the other atoms' entropy are left out. None is given where a barrier is too low for the theory, or from a molecule that the method binds by under 3kT. They haven't been checked against measurements, and aren't rates of growth or etching.", "tables": [{"of": "From the path's start over the saddle. The molecule can desorb instead, so this doesn't rank gases by how readily they react.", "rates": [{"celsius": 1100, "log10_per_second": {"r²SCAN+rVV10": 12.0, "HSE06-D3(BJ)": 12.0, "rev-vdW-DF2": 11.9, "RPBE": 12.0, "ωB97M-V": 12.0}, "spread_in_decades": 0.1}, {"celsius": 1350, "log10_per_second": {"r²SCAN+rVV10": 12.0, "HSE06-D3(BJ)": 12.1, "rev-vdW-DF2": 12.0, "RPBE": 12.0, "ωB97M-V": 12.0}, "spread_in_decades": 0.1}, {"celsius": 1600, "log10_per_second": {"r²SCAN+rVV10": 12.0, "HSE06-D3(BJ)": 12.1, "rev-vdW-DF2": 12.0, "RPBE": 12.0, "ωB97M-V": 12.1}, "spread_in_decades": 0.1}]}, {"of": "Backwards from the path's end over the saddle.", "rates": [{"celsius": 1100, "log10_per_second": {"r²SCAN+rVV10": 7.1, "HSE06-D3(BJ)": 6.4, "rev-vdW-DF2": 6.6, "RPBE": 6.7, "ωB97M-V": 5.6}, "spread_in_decades": 1.5}, {"celsius": 1350, "log10_per_second": {"r²SCAN+rVV10": 8.0, "HSE06-D3(BJ)": 7.5, "rev-vdW-DF2": 7.6, "RPBE": 7.7, "ωB97M-V": 6.8}, "spread_in_decades": 1.2}, {"celsius": 1600, "log10_per_second": {"r²SCAN+rVV10": 8.7, "HSE06-D3(BJ)": 8.2, "rev-vdW-DF2": 8.4, "RPBE": 8.4, "ωB97M-V": 7.6}, "spread_in_decades": 1.1}]}]}, "notes": ["In the potential, 10 of the 10 paths that were found reached the product with no saddle."], "states": {"about": "All of these are r²SCAN+rVV10's, unless a key names another method. An atom's number is its place in the cell, and a bonded neighbour is any atom within about 1.3 times the sum of the covalent radii, which at a saddle can be a mere contact. Energies count from the surface before the step, with any arriving gas far away. An imaginary wavenumber is from DFT's curvature along a direction that the optimiser's model gave, so its size is a lower limit. Stiff vibrations are the harmonic ones above 1300 cm⁻¹, of the atoms around the reacting bonds alone. Atoms' moments are Hirshfeld's. A slab's gap and edges are those of the whole thin slab at its k-points, surface states and underside included, so they aren't the material's own. Those points omit Γ, so they can overstate even the slab's gap, and serve only to compare states. Where a molecule has no bound empty level, its LUMO is a state of its box. The dipole is the whole cell's, and is positive where its positive end is on top.", "in_order": [{"state": "the surface before the step", "is": "a minimum", "bonded_neighbours_Å": {"C1": "Si16 1.84, Si23 1.84, Si13 1.84", "C6": "Si16 1.84, Si20 1.84, Si17 1.84"}, "bader_charges_e": {"C1": -2.32, "C6": -2.32}, "moments_muB": {"cell": 2.0, "C1": 0.59, "C6": 0.59, "Si16": 0.11}, "gap_eV": {"r²SCAN+rVV10": 1.25, "HSE06-D3(BJ)": 1.88}, "band_edges_from_the_vacuum_eV": {"r²SCAN+rVV10": {"highest_filled": -4.38, "lowest_empty": -3.13}, "HSE06-D3(BJ)": {"highest_filled": -4.73, "lowest_empty": -2.85}}, "dipole_e_Å": 1.0}, {"state": "the arriving gas", "is": "a molecule of SiHCl", "stiff_vibrations_per_cm": [2000], "bonded_neighbours_Å": {"Si119": "H121 1.53, Cl120 2.08"}, "bader_charges_e": {"Si119": 1.45}, "homo_lumo_gap_eV": {"r²SCAN+rVV10": 2.43, "HSE06-D3(BJ)": 3.25}}, {"state": "the path's start", "is": "a minimum", "energy_eV": -3.2, "lengths_Å": {"Si119–C6": 1.85, "Si119–C1": 3.52}, "stiff_vibrations_per_cm": [2129], "bonded_neighbours_Å": {"C1": "Si16 1.84, Si13 1.84, Si23 1.84", "C6": "Si119 1.85, Si20 1.90, Si17 1.90, Si16 1.90", "Si119": "H121 1.50, C6 1.85, Cl120 2.09"}, "bader_charges_e": {"C1": -2.32, "C6": -2.88, "Si119": 2.14, "sum over the atoms from the gas": 0.68}, "moments_muB": {"cell": 0.0, "Si119": -0.61, "C1": 0.57}, "gap_eV": {"r²SCAN+rVV10": 1.35, "HSE06-D3(BJ)": 1.97}, "dipole_e_Å": 0.71}, {"state": "the saddle", "is": "a saddle", "energy_eV": -3.16, "lengths_Å": {"Si119–C6": 1.85, "Si119–C1": 3.48}, "imaginary_wavenumber_per_cm": 37, "stiff_vibrations_per_cm": [2174], "bonded_neighbours_Å": {"C1": "Si16 1.84, Si13 1.84, Si23 1.84", "C6": "Si119 1.85, Si20 1.89, Si17 1.90, Si16 1.90", "Si119": "H121 1.49, C6 1.85, Cl120 2.09"}, "bader_charges_e": {"C1": -2.31, "C6": -2.88, "Si119": 2.13, "sum over the atoms from the gas": 0.66}, "moments_muB": {"cell": 0.0, "Si119": -0.62, "C1": 0.58}, "gap_eV": {"r²SCAN+rVV10": 1.25, "HSE06-D3(BJ)": 1.89}, "dipole_e_Å": 0.69}, {"state": "the path's end", "is": "a minimum", "energy_eV": -4.81, "lengths_Å": {"Si119–C6": 1.93, "Si119–C1": 1.93}, "stiff_vibrations_per_cm": [2234], "bonded_neighbours_Å": {"C1": "Si16 1.89, Si13 1.90, Si23 1.92, Si119 1.93", "C6": "Si16 1.89, Si17 1.90, Si20 1.92, Si119 1.93", "Si119": "H121 1.47, C6 1.93, C1 1.93, Cl120 2.10, Si16 2.43"}, "bader_charges_e": {"C1": -2.85, "C6": -2.85, "Si119": 2.83, "sum over the atoms from the gas": 1.34}, "gap_eV": {"r²SCAN+rVV10": 3.22, "HSE06-D3(BJ)": 3.79}, "dipole_e_Å": 0.7, "other_bonds_since_the_reactants": "Si16–Si119 formed"}]}, "structures": {"about": "Positions in Å of the reacting groups and the atoms that hold them, with the vacuum along +z. The slab is periodic in its plane, so two bonded atoms may be printed a cell apart. The minima and saddles are r²SCAN+rVV10's.", "the path's start": "C1 3.55 0.00 15.49; C6 3.55 3.07 15.70; Si13 1.76 0.00 15.06; Si16 4.45 1.54 15.03; Si17 1.77 3.07 15.06; Si20 4.44 4.62 15.06; Si23 4.44 -1.55 15.05; Si119 3.75 2.87 17.53; Cl120 2.32 3.79 18.73; H121 3.74 1.43 17.93", "the saddle": "C1 3.55 0.01 15.49; C6 3.55 3.08 15.71; Si13 1.76 0.00 15.05; Si16 4.45 1.54 15.04; Si17 1.77 3.07 15.06; Si20 4.44 4.62 15.07; Si23 4.45 -1.55 15.05; Si119 3.62 2.81 17.54; Cl120 3.36 4.51 18.73; H121 2.58 1.88 18.04", "the path's end": "C1 3.55 0.14 15.73; C6 3.55 2.93 15.73; Si13 1.78 0.02 15.05; Si16 4.49 1.54 14.87; Si17 1.78 3.06 15.05; Si20 4.42 4.55 15.16; Si23 4.42 -1.47 15.16; Si119 3.43 1.54 17.06; Cl120 4.85 1.54 18.59; H121 2.23 1.54 17.92"}, "notes_on_the_results": {"doubts": ["The total spin changes between the reactants apart and the path's start. The crossing between the spin states wasn't calculated, and may lie higher or slow the step.", "At the saddle none of the step's own bonds is clearly forming or breaking: each is either well beyond a bond's length or little changed by the unstable mode, in which Cl120 moves most. So it's either a very loose saddle or that of another motion on the way, such as a group's turning. Values that rest on it are this path's, and a better path may lie lower."]}, "run_times": ["relaxations with the learned potential PET-MAD and D3(BJ) (118 atoms): 44 s on 8 vCPUs (AMD EPYC).", "r²SCAN+rVV10 relaxation in our DFT code, with the learned potential PET-MAD choosing the steps, 5 runs (118 atoms): 51 to 126 s each on 16 vCPUs (AMD EPYC).", "r²SCAN+rVV10 single point in our DFT code, with a search for lower electronic states, 8 runs (118 to 121 atoms): 70 to 162 s each on 16 vCPUs (AMD EPYC).", "search for the step's paths with the learned potential PET-MAD and D3(BJ) (121 atoms): 245 s on 16 vCPUs (Intel Xeon).", "r²SCAN+rVV10 relaxation of a molecule in our DFT code, with the learned potential PET-MAD choosing the steps (3 atoms): 22 s on 8 vCPUs (Intel Xeon).", "r²SCAN+rVV10 single point of a molecule in our DFT code, with a search for lower electronic states (3 atoms): 26 s on 8 vCPUs (AMD EPYC).", "r²SCAN+rVV10 search for saddles and their ends in our DFT code, with the learned potential PET-MAD choosing the steps (121 atoms): 1,910 s on 16 vCPUs (AMD EPYC).", "rev-vdW-DF2 single point of a molecule in our DFT code, with a search for lower electronic states (3 atoms): 26 s on 8 vCPUs (AMD EPYC).", "RPBE single point of a molecule in our DFT code, with a search for lower electronic states (3 atoms): 14 s on 8 vCPUs (AMD EPYC).", "HSE06-D3(BJ) single point of a molecule in our DFT code, with a search for lower electronic states (3 atoms): 21 s on 8 vCPUs (AMD EPYC).", "ωB97M-V single point of a molecule in our DFT code, with a search for lower electronic states (3 atoms): 48 s on 8 vCPUs (AMD EPYC).", "rev-vdW-DF2 single point in our DFT code, with a search for lower electronic states (118 atoms): 95 s on 16 vCPUs (AMD EPYC).", "RPBE single point in our DFT code, with a search for lower electronic states (118 atoms): 70 s on 16 vCPUs (AMD EPYC).", "HSE06-D3(BJ) single point in our DFT code, with a search for lower electronic states (118 atoms): 18 s on one H100.", "ωB97M-V single point in our DFT code, with a search for lower electronic states (118 atoms): 39 s on one H200.", "rev-vdW-DF2 single points on 3 structures in our DFT code, with a search for lower electronic states (121 atoms): 208 s on 16 vCPUs (AMD EPYC).", "RPBE single points on 3 structures in our DFT code, with a search for lower electronic states (121 atoms): 167 s on 16 vCPUs (AMD EPYC).", "HSE06-D3(BJ) single points on 3 structures in our DFT code, with a search for lower electronic states (121 atoms): 42 s on one H200.", "ωB97M-V single points on 3 structures in our DFT code, with a search for lower electronic states (121 atoms): 144 s on one H200.", "r²SCAN+rVV10 force constants by finite differences in our DFT code, 4 runs (118 to 121 atoms): 491 to 1,539 s each on 16 vCPUs (AMD EPYC, Intel Xeon).", "r²SCAN+rVV10 force constants by finite differences in our DFT code (3 atoms): 46 s on 8 vCPUs (AMD EPYC)."]}